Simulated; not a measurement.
{"formula": "Li2InSbI6", "space_group": "R-3", "property": "relaxed structure and formation energy", "method": {"name": "r²SCAN+rVV10", "program": "our DFT code"}, "notes": ["A learned potential took the relaxation's first steps, and DFT finished it. No distortion of lower symmetry was looked for, except any that an order of spins or orbitals brings, so the crystal may be unstable against one.", "The values with spin–orbit coupling rest on a further run, with no atom moved. All the others leave it out. In our tests on six compounds, our DFT code and VASP differed by 0.01 eV per atom on average in the coupling's effect on the formation energy.", "The hull is built from a list of measured and predicted phases of these elements, in the same method. Most of those were relaxed by a learned potential and then loosely by DFT, which in a few left the potential's cell as it was.", "The formation energy is relative to bcc Li, fcc In, rhombohedral Sb and solid I₂.", "Our list of phases has no other structure of this formula, so none was compared.", "The gap of a halide in r²SCAN+rVV10 is typically 25 to 35% too narrow, by our tests.", "With spin–orbit coupling a gap in r²SCAN+rVV10 is usually too narrow, so it needn't be nearer the real one than the gap without."], "structure": {"cell": {"a": 7.441, "c": 23.564}, "sites": [["Li", "6c", 0, 0, 0.1673], ["In", "3a", 0, 0, 0], ["Sb", "3b", 0, 0, 0.5], ["I", "18f", -0.0043, 0.3238, 0.7602]], "relaxed_in": "r²SCAN+rVV10", "before_relaxation": {"source": "a calculated one from the Alexandria database", "space_group": "R-3", "cell": {"a": 7.539, "c": 24.618}, "sites": [["Li", "6c", 0, 0, 0.1677], ["In", "3a", 0, 0, 0], ["Sb", "3b", 0, 0, 0.5], ["I", "18f", 0.0002, 0.3307, 0.7637]]}}, "values": {"formation_energy_eV_per_atom": -0.769, "energy_above_hull_meV_per_atom": 72, "cohesive_energy_eV_per_atom": 2.51, "band_gap_eV": 1.39, "gap_is_direct": false, "least_direct_gap_eV": 1.46, "density_g_per_cm3": 4.46, "volume_Å3_per_atom": 37.66, "magnetic_order": "none", "formation_energy_with_spin_orbit_eV_per_atom": -0.753, "band_gap_with_spin_orbit_eV": 1.17, "least_direct_gap_with_spin_orbit_eV": 1.17, "dimensions_of_bonding": 3, "is_polar": false, "nearest_neighbours_Å": {"Li–I": 2.97, "Sb–I": 3.02, "In–I": 3.36}, "neighbours": {"Li": "6 I (3 at 2.97 and 3 at 3.07 Å) [LiI₆ octahedron]", "In": "6 I at 3.36 Å [InI₆ octahedron, angles 82 to 98°]", "Sb": "6 I at 3.02 Å [SbI₆ octahedron]", "I": "2 Li at 2.97 and 3.07 Å, 1 Sb at 3.02 Å and 1 In at 3.36 Å"}, "shortest_distances_of_other_pairs_Å": {"Li–In": 3.94}, "lowest_mixture_of_other_formulas": [{"formula": "LiInI4", "space_group": "P2_1/c", "share_of_atoms": 0.6, "formation_energy_eV_per_atom": -0.865, "structure_is_from": "the Materials Project"}, {"formula": "LiI", "space_group": "Fm-3m", "share_of_atoms": 0.2, "formation_energy_eV_per_atom": -1.365, "structure_is_from": "the Materials Project"}, {"formula": "SbI3", "space_group": "R-3", "share_of_atoms": 0.133, "formation_energy_eV_per_atom": -0.367, "structure_is_from": "the Materials Project"}, {"formula": "Sb", "share_of_atoms": 0.067}], "energy_above_that_mixture_meV_per_atom": 72}, "notes_on_the_results": {"notes": ["Through its 6 I, Li shares a face with 1 In, edges with 3 Li and 3 Sb, and corners with 3 In. Through its 6 I, In shares faces with 2 Li, and corners with 6 Li and 6 Sb. Through its 6 I, Sb shares edges with 6 Li, and corners with 6 In.", "No moments survive from a start with parallel spins.", "The band gap is indirect, from Γ to the zone-boundary point k = (0, 0.5, 1). The least direct gap lies at Γ. Here k is in the reciprocal axes of the conventional cell."], "on_the_method": {"known_error": "On compounds with a large volume per atom in our tests, it missed measured formation enthalpies by 0.06 eV per atom and volumes by 1.7% on average. Its competing phases and elements may have used any of our builds. Put on one zero, their energies agreed within 0.13 meV per atom in nine of ten, but about one magnetic run in fifty ended in another state."}}, "run_times": {"relaxation_and_ground_state": ["The learned potential PET-MAD, first guess at the structure, which DFT may not use (10 atoms): 12 s on 4 vCPUs (AMD EPYC).", "Our DFT code, r²SCAN+rVV10 single point, 2 runs (10 atoms, 25 k-points): 4 s and 7 s (spin-polarised) on 4 vCPUs (AMD EPYC).", "Our DFT code, r²SCAN+rVV10 relaxation (10 atoms, 25 k-points, 6 steps): 8 s on 4 vCPUs (AMD EPYC).", "Our DFT code, r²SCAN+rVV10 relaxation (10 atoms, 100 k-points, 2 steps): 4 s on 16 vCPUs (AMD EPYC).", "Our DFT code, r²SCAN+rVV10 single point with band energies (10 atoms, 25 k-points, bands at 51 k-points): 9 s on 16 vCPUs (Intel Xeon).", "Our DFT code, r²SCAN+rVV10 single point with band energies (10 atoms, 25 k-points, bands at 25 k-points): 6 s on 4 vCPUs (AMD EPYC).", "Our DFT code, r²SCAN+rVV10+SOC single point with band energies, 2 runs (10 atoms, 25 k-points): 7 s (bands at 7 k-points) and 7 s (with a search for the band edges over many further k-points) on 16 vCPUs (Intel Xeon).", "Together these used 9.7 vCPU-minutes."]}}